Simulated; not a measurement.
{"formula": "Li2SrPbI6", "space_group": "R3", "property": "electric field gradients and quadrupole couplings", "method": {"name": "r²SCAN+rVV10", "program": "dft", "known_error": "In our tests on 74 crystals, 83 quadrupole couplings of various elements lay typically 10% from the measured ones, and within 25% four times in five, though small ones can be far off."}, "notes": ["The gradients are for atoms at rest. Vzz is the tensor's principal value of largest size. A coupling is the size of eQVzz/h, for the isotope's tabulated quadrupole moment Q (Stone, IAEA, INDC(NDS)-0833, 2021). A site's number counts its element's sites in the structure's order.", "Spin–orbit coupling is left out, which can move the gradients at and beside Pb and I. In our tests it moved some heavy elements' by next to nothing, and Bi's in Bi₂Se₃ by over half.", "We haven't compared a gradient at Pb with measurement, so the known error doesn't cover it.", "The remaining notes are on the crystal's structure and ground state.", "Without spin–orbit coupling, the gap in r²SCAN+rVV10 of a halide of Tl or Pb is typically about 10% too narrow.", "With spin–orbit coupling a gap in r²SCAN+rVV10 is usually too narrow, so it needn't be nearer the real one than the gap without."], "caution": "Some of these results are doubtful; see the notes after them.", "structure": {"cell": {"a": 7.817, "c": 21.017}, "sites": [["Li", "3a", 0, 0, 0], ["Li", "3a", 0, 0, 0.4964], ["Sr", "3a", 0, 0, 0.192], ["Pb", "3a", 0, 0, 0.689], ["I", "9b", 0.0012, 0.3746, 0.7541], ["I", "9b", 0.0018, 0.6217, 0.255]], "relaxed_in": "r²SCAN+rVV10", "starting_structure": "a calculated one from the Alexandria database"}, "values": {"sites": {"Li1": {"Vzz_1e21_V_per_m2": 0.0}, "Li2": {"Vzz_1e21_V_per_m2": 0.0}, "Sr": {"Vzz_1e21_V_per_m2": 1.26, "asymmetry": 0.0, "isotope": "87Sr", "quadrupole_coupling_size_MHz": 9.28, "highest_NQR_line_MHz": 1.55}, "Pb": {"Vzz_1e21_V_per_m2": 2.36, "asymmetry": 0.0}, "I1": {"Vzz_1e21_V_per_m2": 15.6, "asymmetry": 0.75, "Vzz_axis": "towards a neighbouring Pb", "isotope": "127I", "quadrupole_coupling_size_MHz": 260, "highest_NQR_line_MHz": 71.6}, "I2": {"Vzz_1e21_V_per_m2": 13.8, "asymmetry": 0.81, "Vzz_axis": "towards a neighbouring Pb", "isotope": "127I", "quadrupole_coupling_size_MHz": 229, "highest_NQR_line_MHz": 62.5}}}, "ground_state": {"method": "r²SCAN+rVV10", "program": "dft", "energy_above_hull_meV_per_atom": 28, "magnetic_order": "none"}, "notes_on_the_results": {"notes": ["By Löwdin's projections, I1's p orbital along the axis of Vzz holds 1.72 electrons, and the two across it 1.87 each on average; I2's p orbital along the axis of Vzz holds 1.72 electrons, and the two across it 1.87 each on average. These counts move charge from anions to cations, so they compare only between sites with like neighbours, and to about 0.03 electron. In our tests an imbalance of under 0.2 electron followed the gradient poorly.", "At Li1 and Li2, Vzz is under 0.005 in size, and is counted as zero.", "Where the asymmetry is near 1, Vzz's sign and axis say little."]}, "run_times": {"this_property": ["r²SCAN+rVV10 single point with electric field gradients (10 atoms, 5×5×5 k-mesh): 59 s on 4 vCPUs (Intel Xeon).", "r²SCAN+rVV10 single point (10 atoms, 5×5×5 k-mesh): 59 s on 4 vCPUs (Intel Xeon).", "Together these used 7.9 vCPU-minutes."]}}